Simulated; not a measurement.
{"formula": "V4ZnAlN2", "space_group": "P-6m2", "property": "Bader charges", "method": {"name": "r²SCAN, with Bader's analysis of the density", "program": "our DFT code", "known_error": "In our tests on over 100 crystals, our DFT code's and VASP's mean charges of an element differed by 0.01 e in the median, and by about 0.3 e at most, in perchlorates, where our DFT code's match a calculation with all the electrons."}, "notes": ["Sites are numbered by element in the order of the structure's list, and are given only where an element's atoms differ by 0.05 e or more.", "A Bader charge is not an oxidation state: in a salt it's usually smaller, and in an alloy it also counts how the atoms share the space.", "Our own script averages the atoms' charges, and gives any maximum of the density on a bond between two like atoms of a non-metal or metalloid to those atoms.", "Electrons between the atoms, as in an electride, count as an atom's unless the density has a maximum there.", "The remaining notes are on the crystal's structure and ground state.", "r²SCAN can give a metal moments that are too large, or that the real one lacks, and can choose the wrong order."], "structure": {"cell": {"a": 2.859, "c": 13.157}, "sites": [["V", "2g", 0, 0, 0.335], ["V", "2h", "1/3", "2/3", 0.164], ["Zn", "1a", 0, 0, 0], ["Al", "1d", "1/3", "2/3", 0.5], ["N", "2i", "2/3", "1/3", 0.2486]], "relaxed_in": "r²SCAN", "starting_structure": "a calculated one from the Open Quantum Materials Database"}, "values": {"mean_charges_e": {"V": 1.04, "Zn": -0.54, "Al": -0.17, "N": -1.72}, "charges_of_unlike_sites_e": {"V1": 0.94, "V2": 1.14}, "mean_basin_volumes_Å3": {"V": 10.4, "Zn": 16.6, "Al": 15.8, "N": 9.5}}, "ground_state": {"method": "r²SCAN", "program": "our DFT code", "energy_above_hull_meV_per_atom": 71, "magnetic_order": "antiferromagnetic"}, "run_times": {"this_property": ["Our DFT code, r²SCAN single point with Bader charges (16 atoms, 648 k-points, spin-polarised): 91 s on 16 vCPUs (AMD EPYC)."]}}